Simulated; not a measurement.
{"formula": "Rb2Co2PdS4", "space_group": "C2/m", "property": "band gap", "method": {"name": "HSE06, without phonons or spin–orbit coupling", "program": "dft", "known_error": "In our tests on 44 magnetic insulators of 3d metals, HSE06 missed the measured gap, mostly an edge of absorption, by 0.7 eV on average, and was usually too wide."}, "notes": ["Whether the gap is direct is judged in the zone of the magnetic cell, which is twice as large as the crystal's primitive cell and folds its bands.", "HSE06 can open a false gap in a magnetic chalcogenide, pnictide or intermetallic compound of V, Cr, Fe, Co or Ni that is really a metal, or make a real gap far too wide: in one of our tests three times the measured one.", "The remaining notes are on the crystal's structure and ground state.", "r²SCAN's large moments can open a gap in a chalcogenide or pnictide of Fe, Co or Ni that is really a metal, as FeSe is, though a real gap may also be over twice as wide.", "r²SCAN can choose the wrong magnetic order, or give one to a crystal that really has none."], "caution": "The crystal's structure or ground state is in some doubt; see the notes after the results.", "values": {"band_gap_eV": 2.05, "gap_type": "indirect, but nearly direct", "least_direct_gap_eV": 2.06}, "structure": {"cell": {"a": 6.11, "b": 13.912, "c": 5.702, "beta": 120.06}, "sites": [["Rb", "4g", 0, 0.3374, 0], ["Co", "2a", 0, 0, 0], ["Co", "2c", 0, 0, 0.5], ["Pd", "2d", 0, 0.5, 0.5], ["S", "8j", 0.153, 0.1067, 0.3313]], "relaxed_in": "r²SCAN", "starting_structure": "a calculated one from the Open Quantum Materials Database"}, "ground_state": {"method": "r²SCAN", "program": "dft", "energy_above_hull_meV_per_atom": 35, "band_gap_eV": 0.88, "magnetic_order": "antiferromagnetic", "kind_of_order_is_decided_in_this_method": false}, "notes_on_the_results": {"notes": ["The remaining notes are on the crystal's structure and ground state.", "The magnetic order is undecided, since the lowest states are too close to rank with confidence.", "The gap depends on the order: in r²SCAN and on the same k-points, another state, with a net moment of 2.0 μB per formula unit, has a gap that is 0.26 eV narrower."]}, "run_times": {"this_property": ["HSE06 single point with band energies (18 atoms, 24 k-points, bands at 7 k-points, spin-polarised): 2.2 min on 16 vCPUs (Intel Xeon)."]}}